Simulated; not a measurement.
{"formula": "RbThTe2Cl", "space_group": "P2_1/m", "property": "effective masses", "method": {"name": "r²SCAN+rVV10 without spin–orbit coupling or phonons, as the bare bands' conductivity masses, averaged over each edge's carriers at 300 K", "program": "The DFT code and BoltzTraP2 26.3.1", "known_error": "We have no test on the bands of thorium, whose masses depend strongly on the functional."}, "notes": ["A carrier's mass is the harmonic mean over directions.", "The distance to the next band is the least at one k-point, among the states within 0.1 eV of the edge.", "Values are capped at 50 mₑ. A heavier mass is only rough, and the interpolation's noise can make it far too light.", "In reality an actinide's 5f bands are much changed by spin–orbit coupling and by correlation, which are left out, so the figures for any edge that is made of them are only a rough guide.", "Coordinates of k are in the reciprocal axes of the conventional cell.", "The remaining notes are on the crystal's structure and ground state.", "The gap in r²SCAN+rVV10 is typically 20 to 30% too narrow, by our tests."], "values": {"electron_mass_mₑ": 0.89, "electron_masses_by_direction_mₑ": {"along b": 0.43, "along c": 0.96, "normal to the bc plane": "over 50"}, "electron_density_of_states_mass_mₑ": 1.7, "effective_density_of_conduction_states_at_300_K_per_cm3": 5.5e+19, "conduction_bottom_at": "zone-boundary point k = (0.5, 0, 0)", "distance_to_the_next_conduction_band_eV": 0.29, "hole_mass_mₑ": 1.5, "hole_masses_by_direction_mₑ": {"at 2° from c": 0.73, "along b": 1.8, "at 2° from the normal to the bc plane": 11}, "hole_density_of_states_mass_mₑ": 1.9, "effective_density_of_valence_states_at_300_K_per_cm3": 6.7e+19, "valence_top_at": "zone-boundary point k = (0.5, 0, −0.5)", "distance_to_the_next_valence_band_eV": 0.12}, "structure": {"cell": {"a": 9.281, "b": 4.558, "c": 9.836, "beta": 105.24}, "sites": [["Rb", "2e", 0.223, 0.25, 0.3095], ["Th", "2e", 0.3305, 0.25, 0.8179], ["Te", "2e", 0.6401, 0.25, 0.3832], ["Te", "2e", 0.682, 0.25, 0.9585], ["Cl", "2e", 0.0328, 0.25, 0.7393]], "relaxed_in": "r²SCAN+rVV10", "starting_structure": "a calculated one from the Alexandria database"}, "ground_state": {"method": "r²SCAN+rVV10", "program": "dft", "energy_above_hull_meV_per_atom": 29, "magnetic_order": "none"}, "notes_on_the_results": {"notes": ["Electrons, whose edge lies at the zone-boundary point k = (0.5, 0, 0): 0.43 mₑ along b, 0.96 along c and 83 normal to the bc plane, with a harmonic mean of 0.89. Their density-of-states mass, with all bands and valleys, is 1.68 mₑ. At the edge's own wavevector, the next band lies 0.37 eV higher. Among the states within 0.1 eV of the edge, that vertical distance falls to about 0.29 eV."]}, "run_times": {"this_property": ["r²SCAN+rVV10 single point with band energies, 5 runs (10 atoms, 30 k-points): from 11 s (bands at 46 k-points) to 47 s (bands at 320 k-points) on 16 vCPUs (Intel Xeon), summing to 2.3 min.", "r²SCAN+rVV10 single point with band energies (10 atoms, 30 k-points, bands at 13 k-points): 23 s on 4 vCPUs (Intel Xeon).", "BoltzTraP2, band interpolation and Boltzmann transport (10 atoms, 6 bands, 513 irreducible k-points): 21 s on 4 vCPUs (AMD EPYC).", "Together these used 40 vCPU-minutes."]}}